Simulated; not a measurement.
{"formula": "Ag2TeS3", "space_group": "Cc", "property": "vacancy", "of": {"defect": "S vacancy", "site": ["S", "4a", 0.2598, 0.4601, 0.6801], "charge": 0}, "method": {"name": "r²SCAN supercell, relaxed in a fixed cell", "program": "dft", "known_error": "In 25 pure metals the vacancy's energy was 0.3 eV from the measured one on average and up to 1.1 eV off, and five vacancies other than O's in compounds with a gap were 0.2 to 1.1 eV too low; no alloy or metallic compound was checked, and of magnetic compounds only two oxides, whose O vacancies were 0.3 and 0.9 eV too high."}, "notes": ["It is in a supercell of 60 atoms that repeats every 11.5 Å.", "In the compound the chemical potential of S is at most its element's, and wherever it is lower, the vacancy costs less by as much.", "Only the neutral defect was calculated, though in a crystal with a gap a charged one may cost less.", "An element's sites are numbered in the order in which the structure lists them.", "The values leave out spin–orbit coupling.", "The remaining notes are on the crystal's structure and ground state.", "r²SCAN puts Cu's and Ag's filled d levels too high, so such a compound's gap is typically 0.6 to 1.1 eV too narrow, and can close."], "values": {"formation_energy_with_its_atom_put_in_its_element_eV": 0.77, "the_same_with_no_atom_moved_eV": 1.37, "element_as": "orthorhombic S₈ (space group Fddd)", "change_of_net_moment_muB": 0.0}, "structure": {"cell": {"a": 6.832, "b": 11.562, "c": 7.987, "beta": 115.79}, "sites": [["Ag", "4a", 0, 0.0499, 0], ["Ag", "4a", 0.004, 0.2808, 0.455], ["Te", "4a", 0.0149, 0.3954, 0.9857], ["S", "4a", 0.2308, 0.2287, 0.1007], ["S", "4a", 0.2598, 0.4601, 0.6801], ["S", "4a", 0.281, 0.128, 0.6375]], "relaxed_in": "r²SCAN", "starting_structure": "a measured one from the Crystallography Open Database"}, "ground_state": {"method": "r²SCAN", "program": "dft", "energy_above_hull_meV_per_atom": 0, "magnetic_order": "none"}, "notes_on_the_results": {"notes": ["Of the sites that DFT relaxed, the cheapest is S2.", "Relaxing moves the nearest atoms: 1 Te by 0.61 Å inwards; 3 Ag by between 0.42 Å inwards and 0.61 Å outwards. The distances that shorten by 0.4 Å or more, to under 3.6 Å, are 1 Ag–Te from 4.05 to 2.84 Å, 1 Ag–Ag from 3.79 to 3.29 Å, 1 Ag–Ag from 4.16 to 3.55 Å, 1 Ag–S from 3.49 to 3.07 Å and 1 Ag–S from 4.21 to 3.59 Å.", "The crystal's gap in r²SCAN is 1.58 eV, and the vacancy leaves no level deep in it, and no free electrons or holes. Its filled levels lie in the valence band or near it, so any electrons that it frees lie that low, which doesn't rule out a deep donor.", "A learned potential (PET-OMat) gave DFT its first guesses. It also pushed the atoms around this vacancy to look for other minima, and the lowest that it reached in that way led DFT to the form that counts. Such a search can miss a still lower one. Also relaxed: S1 from its first guess, 0.08 eV higher (its largest move is Ag's 0.84 Å, its shortest new contact is Ag–Ag at 3.19 Å and its highest filled level lies about 0.4 eV above the valence band); S2 from its first guess, 0.10 eV higher (its largest move is Ag's 0.60 Å and its shortest new contact is Ag–S at 3.06 Å); S3, 0.13 eV higher (its largest move is Te's 1.02 Å and its shortest new contact is Ag–Te at 2.77 Å); S1 from a pushed guess, 0.32 eV higher."]}, "run_times": {"this_property": ["The learned potential PET-OMat, relaxations of a supercell with a vacancy (59 atoms, 3 defect positions): 55 s on 16 vCPUs (AMD EPYC).", "r²SCAN relaxation in a fixed cell, 10 runs (6 k-points): from 32 s (60 atoms, 5 steps) to 2.3 min (59 atoms, 16 steps) on 16 vCPUs, summing to 12 min.", "r²SCAN single point, 25 runs (59 atoms): from 10 s (6 k-points) to 1.9 min (18 k-points) on 16 vCPUs, summing to 26 min.", "r²SCAN single point, 2 runs (12 atoms): 14 s (30 k-points) and 29 s (90 k-points) on 4 vCPUs (Intel Xeon).", "Together these used 10 vCPU-hours.", "Its runs, timed or not, include those on the perfect crystal, but not any shared ones behind its element's energy."]}}